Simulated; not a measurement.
{"material": "amorphous TaYO₄ on monolayer WSe₂", "family": "amorphous insulators on monolayer channels", "design": {"channel": "WSe2", "host": "Y", "guest": "Ta", "share": 0.5, "nitrogen": 0}, "what": "one periodic stack of amorphous TaYO₄ and monolayer WSe₂, with two interfaces", "formula": "Ta19W12Y19H8O80Se24", "method": "A stack is periodic, with one perfect trigonal prismatic sheet of 12 formula units between the two faces of a film of the insulator. The film was melted and quenched alone by the learned potential PET-MAD, with every mass set to 25 u, and four hydrogens on each face, which extra anions balance (two H₂O in an oxide). Restraints kept it within 21 Å, the anions apart, and each hydrogen on an anion near its face. That potential, with D3's dispersion, laid the sheet on the film and set the stack's height. Then r²SCAN+rVV10 relaxed its atoms for up to about eight steps at Γ, and r²SCAN at one other k-point lined up the sheet and the film's middle by the potentials at their atoms. The insulator's edges are medians over 6 cells of the glass alone, which PET-MAD quenched and r²SCAN relaxed. They are from PBE0 with 1/ε∞ of exact exchange, in one snapshot of PET-MAD's zero-point and 300 K vibrations. The sheet is cut from the 2H crystal, as r²SCAN+rVV10 relaxes that. Its edges are the free sheet's in HSE06, each moved as spin–orbit coupling moves r²SCAN's. The code is our DFT code, but for the crystal, the spin–orbit shifts and the glass's ε∞, which are VASP's.", "check_against_measurements": {"summary": "This method failed its check, against 20 barriers for holes by photoemission on MoS₂ and WS₂ of one or more layers. A change of insulator was 1.31 eV off (root mean square), where 0.5 was allowed and predicting no change gives 1.28. The values were 1.0 eV off, and the worst, one each of TiO₂ and ZnO, 2.5 eV. Three changes of channel on silica were 0.95 eV off, against 0.57. Six conduction edges by internal photoemission were from 0.4 eV too low to 1.4 eV too high. These figures are from before hydrogen was tethered to the anions in the melt. The channel's gap, which the barrier for electrons subtracts, is unchecked, as are the density, the permittivity and the bonds.", "properties": {}}, "caveats": ["The barriers rest on the dipoles of the film's faces, which the potential and the assumed amount of hydrogen set, and the standard errors leave that out. The potential feels no long-range field, and nothing keeps a film unpolarised. So a stack's barriers are for the film's middle, between faces whose own can differ by 2 eV. An insulator that is grown on a sheet may meet it quite differently, and its screening of the sheet's gap isn't included.", "A stack has a gap if r²SCAN gives it over 0.3 eV at its one k-point. The others are averaged in, and the mean is unsound if they are the majority.", "By our own rule, a cell is partly crystallised if its cations' strongest Bragg peak is over half a perfect crystal's. Glassy ones have 0.15 to 0.4 of it, and some lie between.", "The hybrid's gaps of these glasses can miss those of real films by about 2 eV either way. Silica's is 9.9 eV against a measured 8.9 (Afanas'ev and Stesmans, 2000).", "The quick quench leaves defects in some films, such as molecules of water, or silicon with under four anions."], "this_stack": {"electron_barrier_ev": 1.571, "hole_barrier_ev": 2.598, "r2scan_gap_at_one_k_point_ev": 2.209}, "mean_of_all_stacks": {"electron_barrier_ev": 1.547, "hole_barrier_ev": 2.622, "percent_with_a_gap": 100.0}, "partly_crystallised": false, "strongest_bragg_peak_of_the_cations": 0.264, "closest_pair_across_without_hydrogen": {"atoms": "Se–O", "angstrom": 2.93}, "hydrogens_on_no_anion": 0, "oxygens_with_two_or_more_hydrogens": 0, "quench_ps": 13.8, "structure_from_learned_potential": {"lattice_angstrom": [[11.424, 0.0, 0.0], [-5.712, 9.894, 0.0], [0.0, 0.0, 23.65]], "sites_fractional": [["W", 0.1691, 0.6821, 0.0603], ["Se", 0.8343, 0.3476, 0.9896], ["Se", 0.8332, 0.3481, 0.1298], ["W", 0.3347, 0.0146, 0.0605], ["Se", 0.003, 0.6812, 0.991], ["Se", 0.0008, 0.6807, 0.13], ["W", 0.1676, 0.1805, 0.06], ["Se", 0.8338, 0.8469, 0.9914], ["Se", 0.8346, 0.8477, 0.131], ["W", 0.3341, 0.5141, 0.0601], ["Se", 0.0004, 0.1803, 0.9899], ["Se", 0.0014, 0.1808, 0.1303], ["W", 0.5015, 0.8484, 0.0605], ["Se", 0.1665, 0.5132, 0.9905], ["Se", 0.1673, 0.5152, 0.1295], ["W", 0.5, 0.3467, 0.0602], ["Se", 0.1689, 0.0142, 0.9898], ["Se", 0.1677, 0.0148, 0.1309], ["W", 0.667, 0.6804, 0.0609], ["Se", 0.3337, 0.3473, 0.9894], ["Se", 0.3333, 0.3471, 0.1298], ["W", 0.8341, 0.0144, 0.0607], ["Se", 0.5014, 0.6812, 0.9903], ["Se", 0.5005, 0.6809, 0.1308], ["W", 0.6674, 0.1807, 0.0599], ["Se", 0.3352, 0.8482, 0.9901], ["Se", 0.3348, 0.8483, 0.1308], ["W", 0.8335, 0.5138, 0.0599], ["Se", 0.5005, 0.1802, 0.9897], ["Se", 0.5013, 0.1812, 0.1305], ["W", 0.0019, 0.8485, 0.0605], ["Se", 0.666, 0.5135, 0.9906], ["Se", 0.667, 0.5134, 0.1306], ["W", 0.9999, 0.3468, 0.0603], ["Se", 0.6681, 0.0138, 0.9898], ["Se", 0.668, 0.0154, 0.1303], ["O", 0.6497, 0.6903, 0.5977], ["O", 0.4633, 0.0047, 0.4678], ["O", 0.6487, 0.9489, 0.265], ["O", 0.8564, 0.9276, 0.7553], ["O", 0.6713, 0.4798, 0.4539], ["Ta", 0.2325, 0.9016, 0.5638], ["Y", 0.5515, 0.3519, 0.3275], ["Ta", 0.5797, 0.3692, 0.5155], ["O", 0.9619, 0.7209, 0.4869], ["O", 0.93, 0.436, 0.6987], ["O", 0.8361, 0.2086, 0.2394], ["Ta", 0.52, 0.251, 0.7798], ["O", 0.2558, 0.8631, 0.4009], ["O", 0.8723, 0.4326, 0.4056], ["O", 0.3432, 0.7644, 0.7567], ["Ta", 0.2875, 0.8931, 0.7534], ["O", 0.8877, 0.1961, 0.3497], ["O", 0.8542, 0.1461, 0.7046], ["Ta", 0.8184, 0.5544, 0.8302], ["O", 0.1127, 0.736, 0.7182], ["O", 0.7138, 0.7382, 0.4917], ["O", 0.161, 0.9658, 0.7553], ["O", 0.0222, 0.4513, 0.3141], ["Ta", 0.0614, 0.8346, 0.4249], ["O", 0.4748, 0.4681, 0.529], ["O", 0.2018, 0.8267, 0.8344], ["O", 0.3488, 0.5198, 0.774], ["O", 0.7175, 0.8499, 0.8625], ["Y", 0.6329, 0.509, 0.6452], ["O", 0.2003, 0.2591, 0.5208], ["O", 0.198, 0.9505, 0.4934], ["O", 0.1759, 0.3919, 0.2456], ["O", 0.4662, 0.6257, 0.4509], ["O", 0.5303, 0.8301, 0.5226], ["Y", 0.8749, 0.4952, 0.4964], ["Ta", 0.5126, 0.8091, 0.3036], ["O", 0.7336, 0.3383, 0.3018], ["O", 0.7282, 0.5087, 0.5613], ["O", 0.4793, 0.3064, 0.5974], ["Ta", 0.485, 0.6332, 0.7207], ["Y", 0.3823, 0.776, 0.4474], ["Ta", 0.8745, 0.5051, 0.3332], ["O", 0.9883, 0.1884, 0.4479], ["Y", 0.97, 0.8351, 0.7127], ["O", 0.403, 0.0102, 0.6974], ["O", 0.7403, 0.5547, 0.3399], ["O", 0.0153, 0.6866, 0.3747], ["O", 0.634, 0.4154, 0.8245], ["O", 0.5326, 0.8964, 0.3726], ["Y", 0.1985, 0.7148, 0.3227], ["O", 0.0721, 0.7941, 0.6046], ["O", 0.3417, 0.6633, 0.2741], ["O", 0.0337, 0.1317, 0.2843], ["O", 0.8673, 0.6716, 0.774], ["O", 0.8591, 0.6361, 0.6591], ["O", 0.993, 0.645, 0.2713], ["O", 0.3281, 0.5572, 0.554], ["O", 0.8492, 0.6752, 0.8899], ["O", 0.2678, 0.0634, 0.6083], ["Ta", 0.7661, 0.9606, 0.6796], ["Ta", 0.0052, 0.1773, 0.525], ["O", 0.562, 0.6826, 0.3263], ["O", 0.669, 0.2702, 0.5099], ["O", 0.0838, 0.3415, 0.591], ["O", 0.2471, 0.6061, 0.3862], ["Y", 0.0315, 0.0936, 0.3737], ["Y", 0.8616, 0.2706, 0.6285], ["O", 0.666, 0.2281, 0.7724], ["O", 0.1889, 0.0416, 0.3978], ["Ta", 0.5474, 0.6747, 0.5297], ["O", 0.3882, 0.9084, 0.286], ["Y", 0.6811, 0.1224, 0.317], ["Y", 0.2018, 0.0498, 0.839], ["Y", 0.338, 0.3879, 0.4518], ["O", 0.5936, 0.8249, 0.7082], ["Y", 0.8643, 0.784, 0.5634], ["Ta", 0.9894, 0.267, 0.2789], ["O", 0.9386, 0.4879, 0.8259], ["O", 0.5058, 0.284, 0.7027], ["O", 0.183, 0.6197, 0.6378], ["O", 0.8792, 0.9023, 0.6475], ["Y", 0.3425, 0.4867, 0.3174], ["Y", 0.8751, 0.2793, 0.7791], ["O", 0.1903, 0.3281, 0.3761], ["O", 0.2339, 0.7367, 0.5322], ["O", 0.639, 0.1974, 0.6216], ["O", 0.0968, 0.3778, 0.7835], ["Y", 0.182, 0.593, 0.8036], ["O", 0.6178, 0.596, 0.7314], ["Y", 0.0506, 0.4, 0.4049], ["O", 0.3509, 0.2697, 0.8044], ["O", 0.4286, 0.5308, 0.656], ["Ta", 0.0077, 0.5996, 0.6593], ["O", 0.8488, 0.1928, 0.542], ["Y", 0.6209, 0.0566, 0.5397], ["O", 0.4244, 0.9848, 0.585], ["Y", 0.6627, 0.6482, 0.4035], ["O", 0.8512, 0.1298, 0.8416], ["O", 0.4163, 0.2339, 0.4663], ["O", 0.7122, 0.0059, 0.6152], ["O", 0.491, 0.1491, 0.3638], ["O", 0.4014, 0.0673, 0.8055], ["O", 0.0675, 0.4786, 0.4914], ["O", 0.4707, 0.445, 0.3786], ["Ta", 0.8845, 0.99, 0.8303], ["Y", 0.2919, 0.3503, 0.6025], ["Ta", 0.3693, 0.0674, 0.4242], ["O", 0.2157, 0.2775, 0.6942], ["O", 0.9574, 0.4954, 0.5867], ["O", 0.9539, 0.0009, 0.5383], ["Ta", 0.4562, 0.1407, 0.6364], ["O", 0.9261, 0.8681, 0.3985], ["Ta", 0.2191, 0.3108, 0.7689], ["O", 0.9921, 0.9347, 0.8716], ["O", 0.2816, 0.6548, 0.8806], ["O", 0.0862, 0.1437, 0.8046], ["Ta", 0.1621, 0.547, 0.5628], ["O", 0.4238, 0.3725, 0.2658], ["H", 0.192, 0.4774, 0.2304], ["H", 0.385, 0.3406, 0.2289], ["H", 0.9815, 0.6156, 0.2324], ["H", 0.3793, 0.9085, 0.2453], ["H", 0.9115, 0.7765, 0.8852], ["H", 0.3705, 0.6725, 0.8905], ["H", 0.7098, 0.7672, 0.8764], ["H", 0.2568, 0.8116, 0.8619]]}, "structure_after_r2scan": {"lattice_angstrom": [[11.424, 0.0, 0.0], [-5.712, 9.894, 0.0], [0.0, 0.0, 23.65]], "sites_fractional": [["W", 0.176, 0.6992, 0.0605], ["Se", 0.8412, 0.3651, 0.9893], ["Se", 0.8409, 0.366, 0.1309], ["W", 0.3424, 0.0323, 0.0607], ["Se", 0.0106, 0.6991, 0.9902], ["Se", 0.0081, 0.6988, 0.1304], ["W", 0.1745, 0.1983, 0.0599], ["Se", 0.8407, 0.8644, 0.9906], ["Se", 0.8418, 0.8653, 0.1316], ["W", 0.341, 0.5321, 0.0605], ["Se", 0.0072, 0.198, 0.9894], ["Se", 0.0082, 0.1977, 0.1307], ["W", 0.5093, 0.8661, 0.0604], ["Se", 0.1731, 0.5305, 0.9902], ["Se", 0.174, 0.5325, 0.1305], ["W", 0.5076, 0.3644, 0.0608], ["Se", 0.1766, 0.0323, 0.9894], ["Se", 0.175, 0.0324, 0.1309], ["W", 0.6747, 0.6981, 0.061], ["Se", 0.3418, 0.3658, 0.9896], ["Se", 0.3401, 0.3645, 0.1303], ["W", 0.8407, 0.0314, 0.0606], ["Se", 0.5085, 0.6986, 0.9901], ["Se", 0.5081, 0.6988, 0.1314], ["W", 0.675, 0.1982, 0.0604], ["Se", 0.3423, 0.8657, 0.9898], ["Se", 0.3426, 0.8659, 0.1313], ["W", 0.8412, 0.5318, 0.06], ["Se", 0.5083, 0.1987, 0.9898], ["Se", 0.5088, 0.1982, 0.1316], ["W", 0.0084, 0.8658, 0.0602], ["Se", 0.6725, 0.5302, 0.9905], ["Se", 0.675, 0.5313, 0.1315], ["W", 0.007, 0.3643, 0.0606], ["Se", 0.6751, 0.0319, 0.9893], ["Se", 0.6751, 0.0323, 0.1313], ["O", 0.6473, 0.6849, 0.5972], ["O", 0.4571, 0.9981, 0.4693], ["O", 0.6445, 0.9449, 0.2648], ["O", 0.8531, 0.9212, 0.7549], ["O", 0.6685, 0.476, 0.4544], ["Ta", 0.2314, 0.8983, 0.5638], ["Y", 0.548, 0.3468, 0.3255], ["Ta", 0.5772, 0.3654, 0.5162], ["O", 0.96, 0.7151, 0.4875], ["O", 0.9269, 0.4291, 0.6992], ["O", 0.8349, 0.2054, 0.2393], ["Ta", 0.5186, 0.2416, 0.7796], ["O", 0.2524, 0.8577, 0.4012], ["O", 0.868, 0.4258, 0.4056], ["O", 0.3425, 0.7559, 0.7547], ["Ta", 0.286, 0.8854, 0.7536], ["O", 0.8866, 0.1916, 0.3495], ["O", 0.8552, 0.1421, 0.7047], ["Ta", 0.8159, 0.5452, 0.8307], ["O", 0.1114, 0.729, 0.7183], ["O", 0.7122, 0.7348, 0.4913], ["O", 0.1582, 0.9564, 0.7553], ["O", 0.0197, 0.446, 0.3145], ["Ta", 0.0595, 0.8284, 0.4254], ["O", 0.4704, 0.4624, 0.5287], ["O", 0.2034, 0.8198, 0.8339], ["O", 0.345, 0.5124, 0.7734], ["O", 0.7152, 0.843, 0.8612], ["Y", 0.63, 0.5059, 0.6467], ["O", 0.1977, 0.2573, 0.5199], ["O", 0.1939, 0.9455, 0.4935], ["O", 0.1743, 0.3907, 0.2452], ["O", 0.464, 0.62, 0.4506], ["O", 0.5277, 0.8248, 0.5228], ["Y", 0.8705, 0.4881, 0.4967], ["Ta", 0.5095, 0.8057, 0.3041], ["O", 0.7308, 0.3336, 0.3016], ["O", 0.7256, 0.5039, 0.5618], ["O", 0.4777, 0.3037, 0.5979], ["Ta", 0.4793, 0.6324, 0.7202], ["Y", 0.3799, 0.7711, 0.4473], ["Ta", 0.8713, 0.4995, 0.3334], ["O", 0.9861, 0.1822, 0.4471], ["Y", 0.966, 0.827, 0.7135], ["O", 0.4012, 0.0093, 0.699], ["O", 0.7372, 0.5494, 0.3397], ["O", 0.0125, 0.6785, 0.376], ["O", 0.6318, 0.4042, 0.825], ["O", 0.5306, 0.8916, 0.3736], ["Y", 0.1947, 0.7091, 0.3226], ["O", 0.0729, 0.7905, 0.6052], ["O", 0.3395, 0.6599, 0.2744], ["O", 0.0333, 0.1284, 0.2838], ["O", 0.8617, 0.6595, 0.7736], ["O", 0.8566, 0.6309, 0.659], ["O", 0.9909, 0.6404, 0.2723], ["O", 0.3265, 0.5539, 0.5544], ["O", 0.8458, 0.6663, 0.8903], ["O", 0.2678, 0.0613, 0.6073], ["Ta", 0.7666, 0.9567, 0.6792], ["Ta", 0.0024, 0.1745, 0.5246], ["O", 0.5605, 0.6798, 0.3264], ["O", 0.6632, 0.2636, 0.5093], ["O", 0.0807, 0.3356, 0.5907], ["O", 0.2456, 0.6011, 0.3859], ["Y", 0.0297, 0.0877, 0.373], ["Y", 0.8601, 0.2642, 0.6281], ["O", 0.6632, 0.2171, 0.7715], ["O", 0.1871, 0.0367, 0.398], ["Ta", 0.5457, 0.6698, 0.5293], ["O", 0.3842, 0.9037, 0.2879], ["Y", 0.6807, 0.1198, 0.3168], ["Y", 0.1997, 0.0432, 0.8386], ["Y", 0.3362, 0.3824, 0.451], ["O", 0.5925, 0.8244, 0.7058], ["Y", 0.8625, 0.7791, 0.5633], ["Ta", 0.9885, 0.2633, 0.2783], ["O", 0.9386, 0.4821, 0.8262], ["O", 0.5068, 0.2811, 0.7029], ["O", 0.1795, 0.6112, 0.6382], ["O", 0.8778, 0.8954, 0.6474], ["Y", 0.34, 0.4838, 0.3176], ["Y", 0.874, 0.2729, 0.7796], ["O", 0.1879, 0.3235, 0.3756], ["O", 0.2311, 0.7314, 0.5321], ["O", 0.6371, 0.1936, 0.6214], ["O", 0.0948, 0.369, 0.7853], ["Y", 0.1821, 0.5846, 0.804], ["O", 0.614, 0.5974, 0.7313], ["Y", 0.0473, 0.3934, 0.405], ["O", 0.3496, 0.2635, 0.8036], ["O", 0.4264, 0.5277, 0.656], ["Ta", 0.0043, 0.5926, 0.66], ["O", 0.847, 0.1931, 0.5401], ["Y", 0.6181, 0.0517, 0.54], ["O", 0.4222, 0.9793, 0.5864], ["Y", 0.66, 0.6428, 0.4031], ["O", 0.8512, 0.1238, 0.8423], ["O", 0.4132, 0.2288, 0.4668], ["O", 0.7182, 0.0079, 0.6144], ["O", 0.4891, 0.1456, 0.3645], ["O", 0.3991, 0.0593, 0.8067], ["O", 0.0643, 0.4718, 0.4914], ["O", 0.4689, 0.4399, 0.378], ["Ta", 0.8833, 0.9838, 0.83], ["Y", 0.2896, 0.3466, 0.602], ["Ta", 0.3666, 0.0634, 0.4244], ["O", 0.2145, 0.2718, 0.6934], ["O", 0.9558, 0.4919, 0.5868], ["O", 0.9511, 0.9988, 0.5393], ["Ta", 0.4546, 0.1377, 0.637], ["O", 0.9253, 0.8629, 0.3986], ["Ta", 0.2181, 0.304, 0.7682], ["O", 0.9907, 0.9277, 0.8708], ["O", 0.291, 0.6565, 0.8789], ["O", 0.0843, 0.1361, 0.804], ["Ta", 0.1608, 0.5445, 0.5625], ["O", 0.4167, 0.3666, 0.266], ["H", 0.1906, 0.4771, 0.2308], ["H", 0.3721, 0.3333, 0.2302], ["H", 0.9765, 0.614, 0.233], ["H", 0.3763, 0.9052, 0.2472], ["H", 0.9076, 0.7673, 0.8852], ["H", 0.3828, 0.6799, 0.8864], ["H", 0.7059, 0.7584, 0.8737], ["H", 0.2592, 0.8059, 0.8616]]}, "definitions": "The barrier for holes is the channel's valence edge less the insulator's, and that for electrons is the insulator's conduction edge less the channel's. By our own rule, the glass's valence edge passes over one filled level for every 20 anions, which in oxides usually puts it 0.2 to 0.7 eV under the highest, and with nitrogen can put it further. Its conduction edge passes over up to as many empty levels that are spread over fewer than ten atoms.", "run_times": ["r²SCAN and HSE06 on the channel in our DFT code, 2 runs (3 to 12 atoms): 24 to 45 s each on 16 vCPUs (AMD EPYC, Intel Xeon).", "melt, quench and vibrations of the glass with PET-MAD, 6 runs (96 atoms): 1,339 to 1,531 s each on 4 vCPUs (AMD EPYC).", "r²SCAN relaxation of the glass in our DFT code, 6 runs (96 atoms): 94 to 526 s each on 16 vCPUs (AMD EPYC, Intel Xeon).", "levels of the glass in our DFT code, once with HSE06 and twice with dielectric-dependent PBE0, 6 runs (96 atoms): 187 to 313 s each on 16 vCPUs (AMD EPYC, Intel Xeon).", "melt and quench of the film with PET-MAD, 16 runs (126 atoms): 1,295 to 3,818 s each on 4 vCPUs (AMD EPYC).", "relaxation of the sheet on the film with PET-MAD and D3, 16 runs (162 atoms): 469 to 949 s each on 4 vCPUs (AMD EPYC).", "r²SCAN+rVV10 relaxation of the stack in our DFT code, 16 runs (162 atoms): 74 to 158 s each on 16 vCPUs (AMD EPYC)."]}